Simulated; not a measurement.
{"material": "amorphous Si₆₇B₂₁H₁₂ at 2.285 g/cm³", "nominal_atomic_percent": {"B": 21.0, "H": 12.0, "Si": 67.0}, "how_its_cells_were_made": "Learned potentials (NEPs) cooled 6 melts of about 109 atoms (starting temperature 2200 to 2500 K) at 5.2 to 320 K/ps, at the stated density. Of several coolings of each, the amorphous one of lowest energy was annealed by the learned potential PET-MAD. The amorphous ones were 6 from NEP89. VASP, in r²SCAN+rVV10 without spin, then relaxed each glass's atoms at 0 K. Springs hindered gas molecules from forming while it was hot. The density is an input. So fast a quench leaves far more dangling bonds than a real film has, and the composition may really crystallise or unmix.", "cell": "Number 1 of 6. One cell's values scatter about the glass's.", "atoms_in_the_cell": {"B": 23, "H": 13, "Si": 73}, "structure": {"method": "A learned potential's quench, last relaxed in r²SCAN+rVV10 by our DFT code.", "cubic_cell_side_angstrom": 11.888, "positions_angstrom": {"B": [[7.61, 5.89, 0.92], [3.11, 7.13, 4.64], [6.57, 7.26, 0.48], [10.04, 2.08, 4.92], [9.06, 7.47, 10.89], [3.75, 11.67, 3.94], [2.72, 8.81, 4.16], [7.81, 7.22, 9.68], [1.85, 5.97, 4.88], [6.32, 5.57, 11.65], [4.95, 0.28, 5.17], [10.82, 10.31, 6.83], [0.95, 9.1, 4.9], [3.7, 8.49, 5.6], [7.98, 4.87, 11.41], [6.68, 11.66, 8.82], [9.2, 6.06, 0.05], [7.52, 8.27, 11.16], [7.1, 5.58, 10.02], [3.28, 11.64, 5.64], [3.2, 10.14, 3.12], [8.32, 7.5, 0.62], [8.83, 5.87, 10.19]], "H": [[7.77, 11.32, 5.73], [3.35, 0.76, 3.35], [10.03, 11.22, 6.89], [1.26, 8.59, 9.07], [7.4, 1.41, 6.07], [6.58, 0.67, 8.01], [5.8, 7.74, 1.26], [10.66, 1.43, 5.73], [8.8, 8.13, 1.52], [0.97, 8.63, 6.02], [7.35, 9.45, 11.05], [9.53, 10.86, 8.93], [4.82, 8.87, 5.46]], "Si": [[11.01, 6.58, 7.27], [6.59, 0.34, 2.06], [3.52, 3.48, 6.07], [6.25, 9.95, 7.88], [7.93, 8.3, 7.97], [11.12, 3.11, 9.24], [1.79, 11.16, 2.0], [11.2, 10.35, 11.2], [5.5, 0.28, 10.33], [0.71, 10.96, 7.52], [6.7, 9.5, 3.39], [10.05, 1.63, 0.78], [6.95, 3.56, 4.11], [8.3, 3.58, 7.73], [5.65, 1.64, 3.7], [3.76, 1.37, 9.19], [10.22, 8.82, 7.96], [0.51, 7.72, 1.51], [1.88, 1.2, 10.64], [5.29, 4.64, 5.21], [1.84, 10.89, 4.37], [4.72, 4.31, 11.64], [8.24, 10.58, 1.94], [10.18, 10.6, 3.11], [0.05, 2.51, 11.33], [0.72, 4.22, 0.84], [4.53, 2.46, 1.68], [9.91, 5.05, 8.69], [4.42, 3.57, 9.42], [10.33, 1.03, 3.2], [0.43, 5.01, 5.95], [2.16, 7.58, 11.75], [0.85, 7.34, 9.83], [2.73, 5.38, 0.38], [3.93, 4.76, 2.28], [4.71, 6.37, 3.74], [1.62, 6.32, 7.84], [11.01, 3.74, 4.36], [6.81, 7.25, 3.88], [5.92, 7.23, 10.41], [6.39, 10.75, 5.55], [3.06, 0.77, 0.71], [2.52, 4.27, 4.1], [3.88, 1.29, 6.75], [2.99, 9.5, 10.63], [10.67, 8.35, 10.2], [9.97, 7.13, 5.15], [8.29, 2.54, 5.68], [0.7, 1.0, 3.68], [8.51, 11.74, 9.55], [4.51, 8.61, 9.02], [1.35, 1.0, 6.18], [1.18, 10.99, 9.91], [10.91, 5.89, 1.18], [8.34, 2.89, 11.52], [10.04, 5.59, 3.36], [5.72, 6.01, 6.96], [10.83, 9.44, 5.03], [3.71, 7.32, 7.22], [7.78, 5.38, 2.84], [7.69, 7.07, 6.02], [4.95, 10.42, 2.2], [11.77, 9.95, 1.51], [9.04, 2.1, 9.38], [1.24, 7.45, 3.7], [0.9, 3.19, 2.97], [2.57, 4.21, 8.1], [4.41, 10.84, 11.87], [9.22, 11.45, 11.77], [6.36, 4.5, 8.54], [6.33, 1.73, 0.14], [2.62, 9.94, 6.51], [0.73, 3.0, 7.4]]}}, "density": {"method": "It's an input.", "g_per_cm3": 2.29}, "pressure": {"method": "The static pressure at that density, in r²SCAN+rVV10 by our DFT code.", "known_error": "It was within 1.5 GPa of VASP's in 19 films. It depends on the quench, and isn't a prediction of a deposited film's stress.", "gpa": 1.6}, "thermal_conductivity": {"method": "Calculated by the harmonic theory of Allen and Feldman, in r²SCAN+rVV10 without spin, by our plane-wave PAW DFT code. That relaxed the cell's atoms again at its volume, to 0.003 eV/Å, and found its force constants by perturbation theory, at 500 eV and the k-point (¼, ¼, ¼). They were interpolated to 4×4×4 wavevectors. The long-ranged forces of the Born charges are left out in this cell, where the filled and empty levels at that k-point, which may be a defect's, lie within 0.5 eV, and the levels there are smeared by 0.05 eV. A mode's diffusivity sums its couplings to the others by the heat flux, and we gave that sum's delta function a Gaussian's standard deviation of 1.2 meV, which is four spacings of the lower half of the modes. The modes have Bose–Einstein statistics, and the structure is frozen at every temperature. Anharmonicity, the long free paths of sound waves, any electrons' heat and a film's interfaces are left out.", "known_error": "It failed its check, and can read far too low. For 17 films of silicon nitride, silicon and carbon at room temperature, it gave a median 0.7 of the measured value, and 0.4 to 1.0 for eight in ten. It told them apart no better than one constant does. Hydrogenated silicon came out at a third of the measured value, and a bulk diamond-like carbon at under a tenth. Three carbon films read 0.8 to 1.5 at room temperature, and 0.4 to 0.9 at 100 K.", "cautions": ["Some of these results are doubtful; see the notes after them."], "at_300_k_w_per_m_k": 0.665, "along_x_y_and_z_at_300_k_w_per_m_k": [0.643, 0.648, 0.705], "by_temperature_w_per_m_k": {"100 K": 0.395, "150 K": 0.521, "200 K": 0.594, "250 K": 0.637, "300 K": 0.665, "400 K": 0.696, "500 K": 0.712, "600 K": 0.721}, "notes_on_the_results": {"cautions": ["In this cell, halving or doubling the Gaussian changes the value at 100 K by 13%."]}}, "run_times": ["r²SCAN+rVV10 relaxation, perturbation theory and Allen–Feldman sums in our DFT code (109 atoms): 658 s on 16 vCPUs (AMD EPYC)."]}